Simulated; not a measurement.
{"material": "amorphous Al₅₅Si₂₆B₁₉ oxide", "nominal_atomic_percent": {"Al": 20.91, "B": 7.22, "O": 61.98, "Si": 9.89}, "how_its_cells_were_made": "The learned potential PET-MAD-S 1.6 cooled 6 melts of about 100 atoms (starting temperature 3900 to 4500 K) at 110 to 120 K/ps, with its pressure corrected to DFT's, to 45% of their starting temperature, and then to 300 K in a few ps. VASP, in r²SCAN+rVV10 without spin, then relaxed each glass's atoms and volume at 0 K. Springs kept the hot anions from pairing. So fast a quench leaves more disorder than a real glass has, and the composition may really crystallise or unmix.", "cell": "Number 1 of 6. One cell's values scatter about the glass's.", "atoms_in_the_cell": {"Al": 21, "B": 7, "O": 62, "Si": 10}, "structure": {"method": "A learned potential's quench, last relaxed in r²SCAN+rVV10 by our DFT code.", "cubic_cell_side_angstrom": 10.611, "positions_angstrom": {"Al": [[5.35, 9.77, 4.23], [3.83, 9.19, 6.89], [5.15, 2.73, 1.16], [9.63, 4.99, 10.05], [9.53, 9.96, 7.0], [2.94, 3.26, 6.28], [7.53, 9.57, 8.71], [9.76, 5.88, 4.83], [4.3, 9.39, 1.45], [9.7, 1.3, 1.98], [5.75, 3.86, 6.94], [3.21, 2.66, 3.09], [1.35, 5.98, 0.2], [4.1, 5.17, 4.92], [1.41, 10.42, 3.02], [3.8, 1.13, 7.74], [8.58, 3.34, 5.87], [10.03, 8.28, 9.89], [2.85, 6.52, 7.37], [6.57, 0.89, 6.49], [6.41, 1.2, 2.99]], "B": [[8.85, 8.15, 1.89], [6.86, 5.04, 4.44], [3.07, 1.62, 10.43], [4.07, 6.7, 2.72], [3.14, 0.6, 4.97], [0.28, 6.69, 2.48], [1.22, 10.17, 7.42]], "O": [[9.91, 4.62, 6.14], [5.08, 2.6, 2.92], [7.05, 2.69, 6.6], [6.28, 4.81, 8.27], [3.96, 7.78, 8.18], [5.27, 6.68, 10.26], [5.36, 4.18, 0.09], [9.96, 7.65, 2.57], [4.18, 5.55, 1.88], [3.5, 2.16, 1.04], [2.91, 5.54, 10.17], [0.24, 0.41, 7.68], [8.9, 8.48, 0.6], [0.08, 0.83, 3.64], [2.88, 1.39, 6.03], [1.41, 6.73, 1.76], [9.18, 8.9, 8.48], [3.82, 9.99, 5.13], [10.49, 5.42, 3.1], [3.65, 5.15, 6.62], [7.1, 2.64, 9.52], [0.99, 9.05, 10.06], [0.3, 10.6, 1.51], [1.5, 9.1, 4.12], [6.62, 6.04, 3.56], [5.33, 10.37, 2.56], [10.48, 6.57, 9.99], [8.05, 4.41, 4.56], [10.01, 4.17, 8.61], [4.42, 2.76, 7.17], [9.22, 1.84, 5.48], [6.21, 0.67, 4.76], [3.32, 3.63, 4.6], [7.95, 4.98, 10.43], [0.69, 9.03, 6.69], [4.54, 9.2, 10.36], [6.16, 8.37, 4.78], [3.68, 6.49, 3.98], [0.3, 4.53, 0.65], [2.77, 0.98, 3.68], [4.39, 7.91, 2.27], [2.79, 7.85, 6.14], [9.77, 2.99, 2.44], [9.07, 1.49, 0.36], [3.93, 1.65, 9.41], [2.58, 9.92, 1.56], [0.59, 6.82, 5.14], [7.83, 10.61, 7.3], [8.48, 7.03, 4.99], [1.25, 5.93, 7.73], [9.23, 9.86, 5.25], [5.8, 4.72, 5.31], [1.79, 3.51, 2.53], [8.26, 0.84, 3.13], [5.09, 0.0, 7.24], [2.58, 10.22, 7.71], [6.6, 1.77, 1.22], [1.44, 3.39, 7.07], [6.42, 8.29, 8.6], [1.85, 1.01, 10.3], [7.1, 0.02, 9.96], [7.71, 8.28, 2.65]], "Si": [[0.33, 4.01, 2.23], [6.78, 4.22, 9.66], [5.08, 8.04, 9.4], [7.57, 1.42, 10.51], [1.33, 8.18, 5.39], [4.35, 5.56, 0.29], [7.29, 7.5, 4.03], [1.42, 10.24, 0.39], [0.42, 4.56, 7.43], [9.31, 0.63, 4.46]]}}, "density": {"method": "The volume that VASP's r²SCAN+rVV10 gave after the learned potential's quench.", "known_error": "It was 4% from the measured density (root mean square) in 45 oxide glasses and dense films.", "g_per_cm3": 2.66}, "thermal_conductivity": {"method": "Calculated by the harmonic theory of Allen and Feldman, in r²SCAN+rVV10 without spin, by our plane-wave PAW DFT code. That relaxed the cell's atoms again at its volume, to 0.003 eV/Å, and found its force constants by perturbation theory, at 500 eV and Γ. They were interpolated to 4×4×4 wavevectors, with the long-ranged forces of the Born charges. A mode's diffusivity sums its couplings to the others by the heat flux, and we gave that sum's delta function a Gaussian's standard deviation of 1.6 meV, which is four spacings of the lower half of the modes. The modes have Bose–Einstein statistics, and the structure is frozen at every temperature. Anharmonicity, the long free paths of sound waves, any electrons' heat and a film's interfaces are left out.", "known_error": "It usually reads low, and it failed its check on films. For about 55 bulk oxide glasses at room temperature, it gave a median 0.8 of the measured value, and 0.65 to 1.1 for eight in ten. About a quarter of those were measured as diffusivities, which we multiplied by our own heat capacities. For 19 oxide and nitride films the median was 0.8 too, but that range was 0.5 to 1.6, and it predicted the changes between one laboratory's films no better than assuming none. In–Zn and In–Ga–Zn oxides read 0.45 to 0.75, and no oxide of Hf or Zr could be checked. Other temperatures are nearly unchecked, and the cold values can be much lower still, as Si₃N₄'s was at 100 K.", "at_300_k_w_per_m_k": 0.99, "along_x_y_and_z_at_300_k_w_per_m_k": [1.03, 0.957, 0.981], "by_temperature_w_per_m_k": {"100 K": 0.441, "150 K": 0.647, "200 K": 0.798, "250 K": 0.909, "300 K": 0.99, "400 K": 1.1, "500 K": 1.16, "600 K": 1.2}}, "dielectric_response": {"method": "Perturbation theory in r²SCAN+rVV10 by our DFT code, on a shifted 2×2×2 mesh, with the ions' part from the harmonic modes at Γ. One soft mode can dominate that part in a cell.", "known_error": "These weren't themselves checked against measurements. In 356 oxide cells both constants were a median 2% above those of a method in VASP, whose static constant erred by about 25% against measured oxides. That one was 1.6 to 1.8 times too high for five of nine films with much La or Zr, and only 0.4 to 0.6 of the four highest measured constants, those of Nb₂O₅, SrTa₂O₆, LaLuO₃ and a bismuth borate.", "electronic_dielectric_constant": 2.5, "static_dielectric_constant": 6.13, "mean_born_charges_e": {"Al": 2.75, "B": 2.16, "O": -1.68, "Si": 3.13}}, "run_times": ["r²SCAN+rVV10 relaxation, perturbation theory with a field and Allen–Feldman sums in our DFT code (100 atoms): 412 s on 16 vCPUs (AMD EPYC)."]}